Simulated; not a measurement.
{"formula": "Y2Ni9Ga", "space_group": "Cmmm", "property": "plasma frequency and Fermi velocity", "method": {"name": "r²SCAN", "program": "The DFT code and BoltzTraP2 26.3.1", "known_error": "In our tests on 28 metals, its plasma frequencies missed the measured ones by 13% in the median and were mostly too high, most of all in the magnets Fe and FeSn, at 1.7 and 2.6 times the measured."}, "notes": ["BoltzTraP2 interpolated the bands from 1512 irreducible k-points. The sums over the Fermi surface are at 300 K, without spin–orbit coupling. The plasma frequency is Drude's, unscreened. All electrons are taken to have one mean free path λ, which isn't calculated. Correlations that make electrons heavier are left out.", "These are the figures of the magnetic order that is given, and can change much with that order."], "caution": "The crystal's structure or ground state is in some doubt; see the notes after the results.", "structure": {"cell": {"a": 4.883, "b": 8.389, "c": 7.909}, "sites": [["Y", "4k", 0, 0, 0.2375], ["Ni", "2b", 0.5, 0, 0], ["Ni", "4e", 0.25, 0.25, 0], ["Ni", "4f", 0.25, 0.25, 0.5], ["Ni", "8n", 0, 0.3312, 0.2483], ["Ga", "2c", 0.5, 0, 0.5]], "relaxed_in": "r²SCAN", "starting_structure": "a calculated one, made by putting other elements into a structure from the Materials Project or the Crystallography Open Database and relaxing it with the learned potential PET-OMat"}, "values": {"plasma_frequency_eV": 3.38, "rms_fermi_velocity_1e5_m_per_s": 2.87, "resistivity_times_mean_free_path_1e-16_ohm_m2": 14.0, "lowest_plasma_frequency_eV": 3.15, "highest_plasma_frequency_eV": 3.56, "resistivity_times_mean_free_path_along_best_axis_1e-16_ohm_m2": 13.4, "resistivity_times_mean_free_path_along_worst_axis_1e-16_ohm_m2": 14.7, "spin_polarisation_of_current_percent": 14}, "ground_state": {"method": "r²SCAN", "program": "dft", "energy_above_hull_meV_per_atom": 4, "magnetic_order": "ferromagnetic"}, "notes_on_the_results": {"notes": ["The plasma frequency is 3.56 eV along b, 3.41 along a and 3.15 along c, with a root mean square of 3.38.", "The resistivity times λ is 13.4 × 10⁻¹⁶ Ω m² along a, 13.8 along b and 14.7 along c, with a harmonic mean of 14.0.", "The mean plasma frequency is 2.55 eV for the majority spin and 2.22 eV for the minority spin, which add in squares. In these sums the two spins have 0.19 and 0.52 states per eV and atom, with root-mean-square velocities of 4.18 and 2.21 × 10⁵ m/s. With one relaxation time, the current's spin polarisation is 14%, in favour of the majority spin.", "The remaining notes are on the crystal's structure and ground state.", "DFT often gives a metal weak moments that the real one lacks, so this one's may not be real."]}, "run_times": {"this_property": ["r²SCAN single point with band energies, 11 runs (12 atoms, 600 k-points, spin-polarised): from 22 s (bands at 93 k-points) to 59 s (bands at 320 k-points) on 16 vCPUs, summing to 7.9 min.", "BoltzTraP2, band interpolation and Boltzmann transport, 4 runs (12 atoms, 20 bands): from 7 s (93 irreducible k-points) to 22 s (1,512 irreducible k-points) on 4 vCPUs (AMD EPYC), summing to 45 s.", "Together these used 2.2 vCPU-hours."]}}